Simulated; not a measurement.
{"material": "amorphous Sb₃₄Te₆₆", "nominal_atomic_percent": {"Sb": 34.0, "Te": 66.0}, "how_its_cells_were_made": "A learned potential (a NEP) cooled 6 melts of about 100 atoms (starting temperature 1200 K) at 0.7 to 6.3 K/ps, under 0.3 GPa, and another, PET-MAD, annealed them. VASP, in r²SCAN+rVV10 without spin, then relaxed each glass's atoms and volume at 0 K. The melts were cooled under a load, which was chosen to bring six trial glasses near their measured densities. So fast a quench leaves more disorder than a real glass has, and the composition may really crystallise or unmix.", "cells": 6, "density": {"method": "The volume that VASP's r²SCAN+rVV10 gave after the learned potential's quench.", "known_error": "It was about 4% under the measured density in 32 chalcogenide glasses and films.", "g_per_cm3": 5.92}, "thermal_conductivity": {"method": "Calculated by the harmonic theory of Allen and Feldman, in r²SCAN+rVV10 without spin, by our plane-wave PAW DFT code. That relaxed each cell's atoms again at its volume, to 0.003 eV/Å, and found its force constants by perturbation theory, at 300 eV and Γ. They were interpolated to 4×4×4 wavevectors, with the long-ranged forces of the Born charges. Those forces are left out in cells 4 and 5, where the filled and empty levels at that k-point, which may be a defect's, lie within 0.5 eV, and the levels there are smeared by 0.05 eV. A mode's diffusivity sums its couplings to the others by the heat flux, and we gave that sum's delta function a Gaussian's standard deviation of 0.25 to 0.28 meV, which is four spacings of the lower half of the modes. The modes have Bose–Einstein statistics, and the structure is frozen at every temperature. Anharmonicity, the long free paths of sound waves, any electrons' heat and a film's interfaces are left out.", "known_error": "It usually reads low, and it failed its check on changes. For about 35 chalcogenide glasses and films at room temperature, it gave a median of about 0.75 of the measured value, and 0.6 to 1.15 for eight in ten. Most bulk selenides read about 0.7, as did Ge₂Sb₂Te₅, the best-measured film, while one laboratory's films and two Te-rich glasses mostly read high. It followed the changes among bulk Ge–Ga–Se glasses, but among like tellurides it did worse than assuming none. Other temperatures are unchecked, and many such glasses soften or crystallise below 600 K.", "numerical_tests": "In tests on about ten chalcogenide cells, another k-point moved the value at 300 K by up to 4%, and the recommended 500 eV by about 1% at most. Leaving out the Born charges' forces lowered it by 2 to 6%. VASP's force constants, with our own sum, gave 7% more in one cell. Twice the atoms moved GeSe₂'s by −1 ± 3%.", "cautions": ["Some of these results are doubtful; see the notes after them."], "at_300_k_w_per_m_k": 0.171, "its_standard_error_over_the_cells": 0.005, "by_cell_at_300_k_w_per_m_k": {"1": 0.156, "2": 0.167, "3": 0.181, "4": 0.166, "5": 0.163, "6": 0.191}, "thermal_diffusivity_at_300_k_mm2_per_s": 0.148, "by_temperature_w_per_m_k": {"100 K": 0.159, "150 K": 0.166, "200 K": 0.169, "250 K": 0.17, "300 K": 0.171, "400 K": 0.172, "500 K": 0.172, "600 K": 0.172}, "notes_on_the_results": {"cautions": ["In cell 4, some interpolated modes away from Γ are imaginary, and are left out."]}}, "minimum_thermal_conductivity": {"method": "Cahill and Pohl's formula, for comparison, with the speeds of sound from Voigt's averages of VASP's r²SCAN+rVV10 elastic constants. For those a learned potential proposed how the ions follow a strain.", "known_error": "It reads high. For about 35 chalcogenides, the value at 300 K was a median 1.3 times the measured one, and 1.1 to 2.1 for eight in ten. Such cells' Young's moduli average about 14% under the measured ones, so the speeds are probably a little low.", "longitudinal_and_transverse_speeds_km_per_s": [2.27, 1.2], "at_300_k_w_per_m_k": 0.24, "at_high_temperature_w_per_m_k": 0.24}, "thermodynamics": {"method": "Our harmonic sums over the same r²SCAN+rVV10 modes of our DFT code, at constant volume.", "known_error": "They weren't checked against measurements. They leave out anharmonicity, expansion, the glass transition and the configurational entropy.", "heat_capacity_j_per_g_k": {"100 K": 0.17, "150 K": 0.185, "200 K": 0.19, "250 K": 0.193, "300 K": 0.195, "400 K": 0.196, "500 K": 0.197, "600 K": 0.198}, "vibrational_entropy_at_300_k_j_per_k_and_mole_of_atoms": 51.1, "zero_point_energy_mev_per_atom": 16.4}, "vibrations": {"method": "Our sums over the same harmonic r²SCAN+rVV10 modes and Allen–Feldman diffusivities of our DFT code, with the cells pooled. A participation ratio is 1 where all atoms share a mode's energy equally.", "known_error": "They weren't checked against measurements. In four cells of various glasses, VASP's wavenumbers agreed within about 5 cm⁻¹ (root mean square). So small a cell describes the lowest band poorly, and overstates a localised mode's participation ratio.", "columns": ["per cent of the modes", "their mean diffusivity in mm²/s", "per cent of the conductivity at 300 K", "their mean participation ratio at Γ", "per cent of the infrared intensity at Γ, by the Born charges of cells 1, 2, 3 and 6"], "by_wavenumber_per_cm": {"0 to 20": [3.7, 0.517, 13.2, 0.44, 1.4], "20 to 40": [13.4, 0.279, 25.7, 0.52, 5.9], "40 to 60": [17.9, 0.194, 23.7, 0.52, 11.2], "60 to 80": [15.7, 0.142, 15.2, 0.45, 16.3], "80 to 100": [10.6, 0.098, 7.1, 0.3, 19.5], "100 to 120": [8.6, 0.075, 4.4, 0.22, 18.6], "120 to 140": [9.5, 0.074, 4.7, 0.26, 13.8], "140 to 160": [12.5, 0.058, 4.8, 0.27, 9.5], "160 to 180": [7.9, 0.027, 1.4, 0.16, 3.8], "180 to 200": [0.2, 0.002, 0.0, 0.03, 0.1]}}, "dielectric_response": {"method": "Perturbation theory in r²SCAN+rVV10 by our DFT code, on one shifted k-point, with the ions' part from the harmonic modes at Γ. One soft mode can dominate that part in a cell, so these are medians over cells 1, 2, 3 and 6.", "known_error": "These weren't checked against measurements, and defect levels in a quenched cell's gap can inflate them. In 99 chalcogenide cells the electronic constant was a median 6% above that of a method in VASP, and the static one 9%. In cells 1, 2, 3 and 6, the program warned that the k-points may be too few for this response.", "electronic_dielectric_constant": 22.5, "static_dielectric_constant": 66.0, "mean_born_charges_e": {"Sb": 3.99, "Te": -2.05}}, "notes_on_the_results": {"remarks": ["4 of the 6 melts showed Bragg peaks at first, and ended amorphous only when cooled again, faster."]}, "run_times": ["r²SCAN+rVV10 relaxation, perturbation theory with a field and Allen–Feldman sums in our DFT code, 4 runs (100 atoms): 3,105 to 3,327 s each on 16 vCPUs (AMD EPYC).", "r²SCAN+rVV10 relaxation, perturbation theory and Allen–Feldman sums in our DFT code, 2 runs (100 atoms): 3,028 to 3,248 s each on 16 vCPUs (AMD EPYC)."]}